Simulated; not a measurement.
{"step": "Ni(tmeda)Cl2* + AlCl2* → Ni(tmeda)Cl* + AlCl3*", "abbreviations": {"tmeda": "tetramethylethylenediamine, C6H16N2"}, "face": "NiAl(100)", "about": "Part of a network of reactions for the thermal atomic layer deposition of NiAl on itself. The slab was cut from the crystal at rev-vdW-DF2's lattice (a = 2.881 Å), and is 8.6 Å thick, with its lowest 57% of atoms held and Al outermost. In rev-vdW-DF2 its surface energy is 26% above that of the lowest face that was tried, (110), at chemical potentials midway between those of the film's equilibria with its two neighbouring solids. In rev-vdW-DF2's tests of this slab with Cl, CO and an adatom, a finer k-mesh than the energies' moved an energy of adsorption by up to 0.02 eV (1.4%), a wider cell (where the site was the same) by 0.007 eV (0.4%), and more held layers by 0.03 eV (1.9%), where the percentages are of those energies' mean size.", "method": "Plane-wave PAW DFT in our DFT code. rev-vdW-DF2 made the structures and vibrations, from starts that learned potentials proposed, and r²SCAN+rVV10, optB88-vdW and RPBE are single points on those structures. optB88-vdW is close kin to rev-vdW-DF2, so their agreement shows little, and RPBE has no dispersion, so it binds large fragments too weakly. A star marks what is adsorbed. Each fragment is alone in its cell on a clean face, where a film that grows is crowded and rough. Energies are electronic, with no zero-point energy unless they say so. The slab is Al72Ni54, with its lowest 72 atoms held, in a cell of 1.49 nm² by 30 Å, with a dipole correction. Its k-mesh is 2×2 shifted for structures and 3×3 shifted for energies, which are extrapolated from a Gaussian smearing of 0.2 eV. Each energy had a search for lower electronic states. rev-vdW-DF2's also tested for a magnet, and the other methods have spin only where it found one. Wavenumbers are with the slab held still, so by the reduced mass the stretch of a bond to one of its atoms is too low, by up to about half where that atom is much the lighter. Reactants and products are each at their lowest found, and apart, from runs that aren't among those timed here. For a metal complex that any cycle doses, a whole silane, H2, O2, O3 and N2O, that is only among the forms in which it lands from the gas. Atoms count as bonded within 1.22 times the sum of their covalent radii plus 0.1 Å, and hollows of different stacking aren't told apart.", "search": "The learned potential PET-MAD began 18 scans and 40 guesses with the bonds half made, and refined the lowest, which it also tried at 24 other places. Another learned potential climbed from 32 copies of the lowest tops. A second search began from a low pose of Ni(tmeda)Cl2* that DFT had relaxed. DFT tried 5 of the lowest paths, and a lower one may exist. Moves between sites and conformers are taken to be faster than the step. One calculator jumped between all these structures, which is the likely cause of any warning on its trajectory's energy.", "known_errors": ["Against 15 barriers of small molecules on Ru, Rh, Ir and NiAl, derived from measurements (three are those of functionals that match molecular beams, one of them RPBE), the mean absolute error was 0.41 eV (46% of the mean size) in rev-vdW-DF2, 0.50 (55%) in r²SCAN+rVV10, 0.35 (39%) in optB88-vdW and 0.16 (18%) in RPBE. On average rev-vdW-DF2 put the 7 from the gas 0.56 eV (77%) too low, the 5 splittings on the surface 0.29 eV (31%) too low and the 3 recombinations 0.28 eV (22%) too high. In rev-vdW-DF2, 29 differences between them of over 0.2 eV (0.87 on average) were 58% off, and 86% had the right sign. So rev-vdW-DF2 missed our pass mark (0.2 eV and 25%, with differences under 50% off and 85% right in sign). RPBE met it. Trends between faces are barely tested. No measured case had a halogen, a precursor or a large ligand, or was on Mo or a silicide.", "In all 26 whole reactions that were checked against tabulated enthalpies (of metal halides, carbonyls and RuO₄), all four methods put the way from the gaseous precursor to the film too far uphill, by a mean 1.6 to 1.9 eV a molecule (47% to 57% of the mean size). Their spread doesn't show this error, and how it's shared among the steps is unknown.", "A random 162 steps were searched again on PET-MAD alone, about three times as hard and from another seed. In rev-vdW-DF2 its top was over 0.1 eV lower (about 14% of a typical barrier) in 24, and that much higher in 11. Only 10 of the lower ones were converged saddles that lead to the products, and those were at most 0.5 eV lower.", "As a test of the program alone, VASP made r²SCAN+rVV10 single points on the same structures for 1099 steps of smaller fragments without spin. Its barriers differed from our DFT code's by a mean 0.004 eV (0.6% of their mean size), and by at most 0.03."], "outcome": "The top is a saddle that was converged on DFT's forces, with a negative curvature along its mode. DFT relaxations from its two sides gave the structures before and after it. Those could stop at 0.05 eV/Å, so either may be a shelf and no true minimum. It's the highest point of a path of several stages, not all of which DFT followed.", "top_above_the_reactants_eV": {"rev-vdW-DF2": 0.12, "r²SCAN+rVV10": 0.16, "optB88-vdW": 0.07, "RPBE": 0.35, "range": "0.28 eV, 160% of their mean size (0.09 eV without RPBE)"}, "reaction_energy_eV": {"rev-vdW-DF2": -0.31, "r²SCAN+rVV10": -0.3, "optB88-vdW": -0.32, "RPBE": -0.36, "range": "0.06 eV, 19% of their mean size (0.02 eV without RPBE)", "signs": "agree"}, "rates": {"about": "By transition-state theory, at kT/h over the highest in free energy of the top and the two sides, with no tunnelling, diffusion or count of equivalent paths. Where two fragments meet, a constant is per site, and is to be multiplied by both coverages. The adsorbate's atoms vibrate harmonically on a rigid slab, with imaginary modes and those under 50 cm⁻¹ raised to that, which understates the entropy of what is loosely bound.", "°C": [200, 300, 400], "forward": {"rev-vdW-DF2_zero_point_change_to_the_top_eV": 0.0, "rev-vdW-DF2_prefactor_over_the_top_at_300_°C_per_s": "2.8e+12", "log10_rate_constant_per_s": {"rev-vdW-DF2": [11.2, 11.4, 11.6], "r²SCAN+rVV10": [10.7, 11.0, 11.3], "optB88-vdW": [11.7, 11.9, 12.0], "RPBE": [8.7, 9.4, 9.8], "range": [3.0, 2.5, 2.2], "range_without_RPBE": [1.0, 0.9, 0.7]}}, "backward": {"rev-vdW-DF2_zero_point_change_to_the_top_eV": -0.02, "rev-vdW-DF2_prefactor_over_the_top_at_300_°C_per_s": "4.9e+12", "log10_rate_constant_per_s": {"rev-vdW-DF2": [8.3, 9.1, 9.6], "r²SCAN+rVV10": [7.9, 8.7, 9.3], "optB88-vdW": [8.7, 9.4, 9.9], "RPBE": [5.3, 6.6, 7.5], "range": [3.4, 2.8, 2.4], "range_without_RPBE": [0.8, 0.7, 0.6]}}}, "in_rev-vdW-DF2": {"apart": {"Ni(tmeda)Cl2*": "Ni to 4 Al; N to 1 Al; Cl to 1 Al (×2)", "AlCl2*": "Al to 2 Al; Cl to 1 Al", "AlCl3*": "Al to 1 Al; Cl to 1 Al (×2)", "Ni(tmeda)Cl*": "Ni to 4 Al and 1 Ni; N to 1 Al; Cl to 1 Al"}, "along_the_path": {"before": {"eV_against_the_top_on_the_structures_mesh": -0.33, "parting_Ni1–Cl27_Å": 2.45, "forming_Cl27–Al28_Å": 4.16, "bonded": "Ni to 4 Al; N to 1 Al; Cl to 1 Al (×3); Al to 2 Al"}, "top": {"eV_against_the_top_on_the_structures_mesh": 0.0, "parting_Ni1–Cl27_Å": 2.58, "forming_Cl27–Al28_Å": 2.87, "bonded": "Ni to 4 Al; N to 1 Al; Cl to 1 Al (×3); Al to 1 Al"}, "after": {"eV_against_the_top_on_the_structures_mesh": -0.09, "parting_Ni1–Cl27_Å": 2.73, "forming_Cl27–Al28_Å": 2.37, "bonded": "Ni to 4 Al; N to 1 Al; Cl to 1 Al (×3); Al to 1 Al"}}, "at_the_top": {"bonds_to_the_slab_Å": {"Ni1–Al(s)": [2.36, 2.4, 2.6, 2.69], "N17–Al(s)": [2.22], "Cl26–Al(s)": [2.25], "Cl27–Al(s)": [2.33], "Al28–Al(s)": [2.48], "Cl29–Al(s)": [2.42]}, "own_bonds_Å": {"Ni1–N6": 2.15, "C2–N6": 1.48, "N6–C7": 1.49, "N6–C11": 1.48, "C11–C14": 1.52, "C14–N17": 1.5, "N17–C18": 1.49, "N17–C22": 1.49, "Ni1–Cl26": 2.61, "Ni1–Cl27": 2.58, "Al28–Cl29": 2.35, "Al28–Cl30": 2.14}, "bader_charge_e": -3.12, "bader_charges_e": {"Ni1": -0.68, "C2": 0.29, "N6": -0.92, "C7": 0.28, "C11": 0.29, "C14": 0.27, "N17": -1.1, "C18": 0.26, "C22": 0.27, "Cl26": -0.8, "Cl27": -0.8, "Al28": 0.94, "Cl29": -0.89, "Cl30": -0.83}, "work_function_eV": {"clean": 4.24, "with_it": 3.61}, "largest_move_of_a_slab_atom_Å": 0.21, "wavenumbers_cm-1": "104i 48 51 64 68 71 81 91 100 106 111 126 137 139 149 160 163 169 185 195 217 222 227 227 255 259 289 295 297 308 328 339 350 441 451 471 496 509 526 778 802 843 953 967 986 1002 1048 1062 1076 1091 1114 1128 1168 1173 1207 1222 1260 1297 1334 1374 1385 1393 1406 1409 1417 1421 1423 1424 1437 1439 1440 1445 1449 1457 2861 2892 2898 2901 2904 2908 2913 2944 2981 2983 2983 3014 3018 3021 3057 3074", "structure_Å": "Ni1 0.00 0.00 1.47; C2 0.55 0.21 4.40; H3 1.31 -0.55 4.24; H4 0.78 0.78 5.32; H5 -0.42 -0.29 4.51; N6 0.47 1.13 3.23; C7 -0.59 2.13 3.50; H8 -1.56 1.63 3.59; H9 -0.64 2.85 2.68; H10 -0.37 2.67 4.44; C11 1.73 1.91 3.12; H12 1.80 2.59 3.99; H13 1.63 2.55 2.22; C14 2.98 1.06 3.02; H15 2.80 0.16 2.42; H16 3.30 0.73 4.03; N17 4.14 1.80 2.41; C18 5.37 1.04 2.80; H19 5.46 1.04 3.90; H20 5.29 0.00 2.45; H21 6.25 1.52 2.35; C22 4.27 3.16 3.00; H23 5.21 3.61 2.64; H24 4.29 3.09 4.10; H25 3.45 3.81 2.67; Cl26 -2.46 -0.32 2.30; Cl27 0.24 -2.40 2.38; Al28 2.42 -4.27 2.32; Cl29 3.95 -2.48 2.40; Cl30 2.31 -5.01 4.32; Al(s) -0.08 1.81 -0.05; Al(s) 1.87 -0.20 -0.03; Al(s) -2.18 -0.24 0.07; Al(s) -0.09 -2.31 0.08; Al(s) 3.99 1.86 0.19; Al(s) 1.89 -4.39 -0.10; Al(s) 3.91 -2.28 -0.01"}}, "notes": ["Whatever has over nine atoms other than H is in a wider cell than the rest. Each energy is taken against its own cell's clean slab."], "notes_on_the_results": {"doubts": ["The minimum just before the top, with the reactants side by side, lies 0.22 eV below them apart, so the barrier from there is that much higher."]}, "run_times": ["a search for a fragment's poses with the learned potential PET-MAD (153 atoms): 1,703 s on 16 vCPUs (AMD EPYC).", "a search for a step's saddles with the learned potential PET-MAD, 2 runs (156 atoms): 2,657 to 5,686 s each on 16 vCPUs (Intel Xeon).", "rev-vdW-DF2 search for a saddle and its ends in our DFT code, with the learned potential PET-MAD choosing the steps, 5 runs (156 atoms): 461 to 26,190 s each on 16 vCPUs (Intel Xeon).", "rev-vdW-DF2 relaxation of a slab in our DFT code (126 atoms): 69 s on 16 vCPUs (Intel Xeon).", "rev-vdW-DF2 single point on a slab in our DFT code, with a search for lower electronic states, 2 runs (126 atoms): 56 to 1,028 s each on 16 vCPUs (Intel Xeon).", "r²SCAN+rVV10 single point on a slab in our DFT code, with a search for lower electronic states, 2 runs (126 to 156 atoms): 351 to 550 s each on 16 vCPUs (AMD EPYC, Intel Xeon).", "optB88-vdW single point on a slab in our DFT code, with a search for lower electronic states, 2 runs (126 to 156 atoms): 101 to 435 s each on 16 vCPUs (AMD EPYC, Intel Xeon).", "RPBE single point on a slab in our DFT code, with a search for lower electronic states, 2 runs (126 to 156 atoms): 76 to 155 s each on 16 vCPUs (AMD EPYC, Intel Xeon).", "searches for saddles and their ends with a learned potential, and not DFT (156 atoms): 33 s on one shared H100.", "rev-vdW-DF2 relaxation of a held top in our DFT code, with the learned potential PET-MAD choosing the steps, 2 runs (156 atoms): 353 to 486 s each on 16 vCPUs (AMD EPYC, Intel Xeon).", "a run of our DFT code that needed more memory (156 atoms): 986 s on 16 vCPUs (Intel Xeon).", "rev-vdW-DF2 single point on a slab in our DFT code, with a search for lower electronic states (156 atoms): 494 s on 32 vCPUs (Intel Xeon).", "rev-vdW-DF2 force constants of an adsorbate by finite differences in our DFT code, 5 runs (156 atoms): 1,008 to 1,984 s each on 16 vCPUs (AMD EPYC, Intel Xeon)."]}